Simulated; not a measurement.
{"formula": "GaAl4", "space_group": "I4/mmm", "property": "electric field gradients and quadrupole couplings", "method": {"name": "r²SCAN", "program": "dft", "known_error": "In our tests on 74 crystals, 83 quadrupole couplings of various elements lay typically 10% from the measured ones, and within 25% four times in five, though small ones can be far off."}, "notes": ["The gradients are for atoms at rest. Vzz is the tensor's principal value of largest size. A coupling is the size of eQVzz/h, for the isotope's tabulated quadrupole moment Q (Stone, IAEA, INDC(NDS)-0833, 2021). A site's number counts its element's sites in the structure's order."], "caution": "Some of these results are doubtful; see the notes after them.", "structure": {"cell": {"a": 2.865, "c": 19.669}, "sites": [["Ga", "2a", 0, 0, 0], ["Al", "4e", 0, 0, 0.2004], ["Al", "4e", 0, 0, 0.3984]], "relaxed_in": "r²SCAN", "starting_structure": "a calculated one from the Alexandria database"}, "values": {"sites": {"Ga": {"Vzz_1e21_V_per_m2": -2.19, "asymmetry": 0.0, "isotope": "69Ga", "quadrupole_coupling_size_MHz": 9.05, "highest_NQR_line_MHz": 4.53}, "Al1": {"Vzz_1e21_V_per_m2": -0.21, "asymmetry": 0.0, "Vzz_axis": "along c", "isotope": "27Al", "quadrupole_coupling_size_MHz": 0.754, "highest_NQR_line_MHz": 0.226}, "Al2": {"Vzz_1e21_V_per_m2": 0.23, "asymmetry": 0.0, "Vzz_axis": "along c", "isotope": "27Al", "quadrupole_coupling_size_MHz": 0.826, "highest_NQR_line_MHz": 0.248}}}, "ground_state": {"method": "r²SCAN", "program": "dft", "energy_above_hull_meV_per_atom": 37, "magnetic_order": "none"}, "notes_on_the_results": {"notes": ["At Al1, a coarser mesh of k-points changes the gradient by 18%.", "At Al2, a coarser mesh of k-points changes the gradient by 16%.", "By Löwdin's projections, Al1's p orbital along the axis of Vzz holds 0.69 electrons, and the two across it 0.69 each on average; Al2's p orbital along the axis of Vzz holds 0.64 electrons, and the two across it 0.66 each on average. These counts move charge from anions to cations, so they compare only between sites with like neighbours, and to about 0.03 electron. In our tests an imbalance of under 0.2 electron followed the gradient poorly.", "At Ga, a coarser mesh of k-points may change the gradient by up to a quarter, or by 0.04 × 10²¹ V/m² where it is small."]}, "run_times": {"this_property": ["r²SCAN single point with electric field gradients, 2 runs (5 atoms): 10 s (2,304 k-points) and 17 s (5,400 k-points) on 4 vCPUs (AMD EPYC).", "r²SCAN single point (5 atoms, 1,152 k-points): 6 s on 4 vCPUs (AMD EPYC).", "Together these used 2.2 vCPU-minutes."]}}